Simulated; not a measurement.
{"series": "Dopants on 12.5% of the Ga sites of GaAlAs₂ (1.4×10²¹ cm⁻³)", "what_changes": "the dopant", "about": "These values are gathered from the members' own records, and the series may have further members that aren't given here. A pair of members is compared in the methods that have both. The methods disagree on it if two put it in opposite orders, each by more than any stated margin, and it's otherwise too close to tell if one is within that margin. Signs are counted likewise. A percentage is null where the mean size is within the margin. Agreement between methods doesn't show that they're right.", "quantities": [{"quantity": "free electrons for each dopant, with holes negative", "methods_and_checks": ["Plane-wave PAW calculations in VASP 6.6.1 (our patched build) of ordered supercells with the undoped lattice, on r²SCAN's structures (with rVV10 in a layered host), with no spin–orbit coupling. Our own script unfolds their bands onto the host's."], "members": [{"member": "Be", "HSE06": -1.0, "r²SCAN": -1.0, "TASK": -1.0, "LAK": -1.0}, {"member": "C", "note": "In TASK and LAK it has a moment. In HSE06, r²SCAN, TASK and LAK its carriers are neither clearly free nor clearly bound. In HSE06, r²SCAN, TASK and LAK a band edge isn't well defined."}, {"member": "Mg", "HSE06": -1.0, "r²SCAN": -1.0, "TASK": -1.0, "LAK": -1.0}, {"member": "Si", "HSE06": 1.0, "r²SCAN": 1.0, "TASK": 1.0, "LAK": 1.0}, {"member": "Zn", "HSE06": -1.0, "r²SCAN": -1.0, "TASK": -1.0, "LAK": -1.0}, {"member": "Cd", "note": "In LAK it mixes so much with the band that its mass is rough.", "HSE06": -1.0, "r²SCAN": -1.0, "TASK": -1.0, "LAK": -1.0}], "agreement": {"margin": 0.15, "all methods": {"on_each_member's_sign": {"agree": 5, "disagree": 0}, "on_each_pair's_order": {"agree": 4, "disagree": 0, "too_close_to_tell": 6}}, "r²SCAN against HSE06": {"on_each_member's_sign": {"agree": 5, "disagree": 0}, "on_each_pair's_order": {"agree": 4, "disagree": 0, "too_close_to_tell": 6}, "mean_difference": 0.0, "mean_absolute_difference_as_percent_of_the_mean_size": 0.0, "mean_absolute_difference_in_changes_between_members_as_percent_of_their_mean_size": 0.0}, "TASK against HSE06": {"on_each_member's_sign": {"agree": 5, "disagree": 0}, "on_each_pair's_order": {"agree": 4, "disagree": 0, "too_close_to_tell": 6}, "mean_difference": 0.0, "mean_absolute_difference_as_percent_of_the_mean_size": 0.0, "mean_absolute_difference_in_changes_between_members_as_percent_of_their_mean_size": 0.0}, "LAK against HSE06": {"on_each_member's_sign": {"agree": 5, "disagree": 0}, "on_each_pair's_order": {"agree": 4, "disagree": 0, "too_close_to_tell": 6}, "mean_difference": 0.0, "mean_absolute_difference_as_percent_of_the_mean_size": 0.0, "mean_absolute_difference_in_changes_between_members_as_percent_of_their_mean_size": 0.0}}}, {"quantity": "the change in the gap between the host's band edges, at the undoped lattice, in eV", "methods_and_checks": ["Plane-wave PAW calculations in VASP 6.6.1 (our patched build) of ordered supercells with the undoped lattice, on r²SCAN's structures (with rVV10 in a layered host), with no spin–orbit coupling. Our own script unfolds their bands onto the host's. None of these functionals has the carriers' dynamical screening, which narrows a real doped crystal's gap, and only the hybrid has part of their exchange. The gap's narrowing by carriers missed our check: for Si in β-Ga₂O₃ and Zn in GaAs, HSE06 gave only about 12% of that inferred from measurements, and the meta-GGAs about 5%. For 11 isovalent dopants in tetrahedral hosts and In₂O₃, HSE06's change of gap, with the lattice free, always had the measured sign, and a median error of 0.02 eV, or 18% (15 to 34% in the meta-GGAs). It missed our check on the differences between one host's dopants. The array's shape matters. For 147 dopants in two shapes of cell, scaled to one concentration, r²SCAN's change of gap differed by a median of 0.012 eV (28% of it), and for one in ten by over 0.04 eV, or more than its own size. The edges are the host's own, at Γ and at R, and each is the mean of any states that the dopant splits, at one k-point of the cell. Its own states, a split-off one or another valley may lie further into the gap."], "members": [{"member": "Be", "HSE06": 0.045, "r²SCAN": 0.077, "TASK": 0.073, "LAK": 0.057}, {"member": "C", "note": "In TASK and LAK it has a moment. In HSE06, r²SCAN, TASK and LAK its carriers are neither clearly free nor clearly bound. In HSE06, r²SCAN, TASK and LAK a band edge isn't well defined."}, {"member": "Mg", "HSE06": 0.122, "r²SCAN": 0.141, "TASK": 0.15, "LAK": 0.122}, {"member": "Si", "HSE06": -0.124, "r²SCAN": -0.097, "TASK": -0.116, "LAK": -0.11}, {"member": "Zn", "HSE06": 0.028, "r²SCAN": 0.041, "TASK": 0.038, "LAK": 0.024}, {"member": "Cd", "note": "In LAK it mixes so much with the band that its mass is rough.", "HSE06": 0.01, "r²SCAN": 0.028, "TASK": 0.018, "LAK": -0.004}], "agreement": {"margin": 0.01, "all methods": {"on_each_member's_sign": {"agree": 4, "disagree": 0, "too_close_to_tell": 1}, "on_each_pair's_order": {"agree": 10, "disagree": 0}}, "r²SCAN against HSE06": {"on_each_member's_sign": {"agree": 4, "disagree": 0, "too_close_to_tell": 1}, "on_each_pair's_order": {"agree": 10, "disagree": 0}, "mean_difference": 0.0218, "mean_absolute_difference_as_percent_of_the_mean_size": 33.1, "mean_absolute_difference_in_changes_between_members_as_percent_of_their_mean_size": 8.9}, "TASK against HSE06": {"on_each_member's_sign": {"agree": 4, "disagree": 0, "too_close_to_tell": 1}, "on_each_pair's_order": {"agree": 10, "disagree": 0}, "mean_difference": 0.0164, "mean_absolute_difference_as_percent_of_the_mean_size": 24.9, "mean_absolute_difference_in_changes_between_members_as_percent_of_their_mean_size": 11.4}, "LAK against HSE06": {"on_each_member's_sign": {"agree": 4, "disagree": 0, "too_close_to_tell": 1}, "on_each_pair's_order": {"agree": 10, "disagree": 0}, "mean_difference": 0.0016, "mean_absolute_difference_as_percent_of_the_mean_size": 13.4, "mean_absolute_difference_in_changes_between_members_as_percent_of_their_mean_size": 13.7}}}, {"quantity": "the change in the gap once the lattice is free, in eV", "methods_and_checks": ["Plane-wave PAW calculations in VASP 6.6.1 (our patched build) of ordered supercells with the undoped lattice, on r²SCAN's structures (with rVV10 in a layered host), with no spin–orbit coupling. Our own script unfolds their bands onto the host's. None of these functionals has the carriers' dynamical screening, which narrows a real doped crystal's gap, and only the hybrid has part of their exchange. The gap's narrowing by carriers missed our check: for Si in β-Ga₂O₃ and Zn in GaAs, HSE06 gave only about 12% of that inferred from measurements, and the meta-GGAs about 5%. For 11 isovalent dopants in tetrahedral hosts and In₂O₃, HSE06's change of gap, with the lattice free, always had the measured sign, and a median error of 0.02 eV, or 18% (15 to 34% in the meta-GGAs). It missed our check on the differences between one host's dopants. The array's shape matters. For 147 dopants in two shapes of cell, scaled to one concentration, r²SCAN's change of gap differed by a median of 0.012 eV (28% of it), and for one in ten by over 0.04 eV, or more than its own size. The edges are the host's own, at Γ and at R, and each is the mean of any states that the dopant splits, at one k-point of the cell. Its own states, a split-off one or another valley may lie further into the gap. To that is added the undoped host's change of gap, in r²SCAN, under the strain that would free the doped cell."], "members": [{"member": "Be", "HSE06": 0.095, "r²SCAN": 0.126, "TASK": 0.122, "LAK": 0.107}, {"member": "C", "note": "In TASK and LAK it has a moment. In HSE06, r²SCAN, TASK and LAK its carriers are neither clearly free nor clearly bound. In HSE06, r²SCAN, TASK and LAK a band edge isn't well defined."}, {"member": "Mg", "HSE06": 0.091, "r²SCAN": 0.11, "TASK": 0.119, "LAK": 0.091}, {"member": "Si", "HSE06": -0.12, "r²SCAN": -0.093, "TASK": -0.112, "LAK": -0.105}, {"member": "Zn", "HSE06": 0.032, "r²SCAN": 0.045, "TASK": 0.042, "LAK": 0.028}, {"member": "Cd", "note": "In LAK it mixes so much with the band that its mass is rough.", "HSE06": -0.029, "r²SCAN": -0.012, "TASK": -0.021, "LAK": -0.044}], "agreement": {"margin": 0.01, "all methods": {"on_each_member's_sign": {"agree": 5, "disagree": 0}, "on_each_pair's_order": {"agree": 9, "disagree": 0, "too_close_to_tell": 1}}, "r²SCAN against HSE06": {"on_each_member's_sign": {"agree": 5, "disagree": 0}, "on_each_pair's_order": {"agree": 9, "disagree": 0, "too_close_to_tell": 1}, "mean_difference": 0.0214, "mean_absolute_difference_as_percent_of_the_mean_size": 29.2, "mean_absolute_difference_in_changes_between_members_as_percent_of_their_mean_size": 8.4}, "TASK against HSE06": {"on_each_member's_sign": {"agree": 5, "disagree": 0}, "on_each_pair's_order": {"agree": 9, "disagree": 0, "too_close_to_tell": 1}, "mean_difference": 0.0162, "mean_absolute_difference_as_percent_of_the_mean_size": 22.1, "mean_absolute_difference_in_changes_between_members_as_percent_of_their_mean_size": 10.7}, "LAK against HSE06": {"on_each_member's_sign": {"agree": 5, "disagree": 0}, "on_each_pair's_order": {"agree": 9, "disagree": 0, "too_close_to_tell": 1}, "mean_difference": 0.0016, "mean_absolute_difference_as_percent_of_the_mean_size": 12.5, "mean_absolute_difference_in_changes_between_members_as_percent_of_their_mean_size": 13.8}}}, {"quantity": "the Fermi level's depth into the valence band, in eV", "methods_and_checks": ["Plane-wave PAW calculations in VASP 6.6.1 (our patched build) of ordered supercells with the undoped lattice, on r²SCAN's structures (with rVV10 in a layered host), with no spin–orbit coupling. Our own script unfolds their bands onto the host's. The rise of the absorption edge, or of the Fermi level over the valence edge, missed our check: for 10 donors in oxides and GaN, HSE06's was always above the measured one, by a median of 0.24 eV, or 82%, and the meta-GGAs' by 0.23 to 0.29 eV. It had the right order in 39 of the 41 pairs of one lab's samples that differ by over 0.05 eV. Between two shapes of cell, for 120 donors and acceptors in r²SCAN, the dopant's effect on the Fermi level differed by a median of 0.006 eV (2% of its depth), and for one in ten by over 0.04 eV (9%). Its effect on the mass differed by under 4% of the mass for nine in ten."], "members": [{"member": "Be", "HSE06": 0.289, "r²SCAN": 0.278, "TASK": 0.285, "LAK": 0.278}, {"member": "Mg", "HSE06": 0.26, "r²SCAN": 0.249, "TASK": 0.255, "LAK": 0.247}, {"member": "Zn", "HSE06": 0.273, "r²SCAN": 0.263, "TASK": 0.269, "LAK": 0.258}, {"member": "Cd", "note": "In LAK it mixes so much with the band that its mass is rough.", "HSE06": 0.253, "r²SCAN": 0.244, "TASK": 0.248, "LAK": 0.238}], "agreement": {"margin": 0.03, "all methods": {"on_each_member's_sign": {"agree": 4, "disagree": 0}, "on_each_pair's_order": {"agree": 1, "disagree": 0, "too_close_to_tell": 5}}, "r²SCAN against HSE06": {"on_each_member's_sign": {"agree": 4, "disagree": 0}, "on_each_pair's_order": {"agree": 1, "disagree": 0, "too_close_to_tell": 5}, "mean_difference": -0.0102, "mean_absolute_difference_as_percent_of_the_mean_size": 3.8, "mean_absolute_difference_in_changes_between_members_as_percent_of_their_mean_size": null}, "TASK against HSE06": {"on_each_member's_sign": {"agree": 4, "disagree": 0}, "on_each_pair's_order": {"agree": 1, "disagree": 0, "too_close_to_tell": 5}, "mean_difference": -0.0045, "mean_absolute_difference_as_percent_of_the_mean_size": 1.7, "mean_absolute_difference_in_changes_between_members_as_percent_of_their_mean_size": null}, "LAK against HSE06": {"on_each_member's_sign": {"agree": 4, "disagree": 0}, "on_each_pair's_order": {"agree": 1, "disagree": 0, "too_close_to_tell": 5}, "mean_difference": -0.0135, "mean_absolute_difference_as_percent_of_the_mean_size": 5.0, "mean_absolute_difference_in_changes_between_members_as_percent_of_their_mean_size": null}}}, {"quantity": "the holes' optical mass, in free electron masses", "methods_and_checks": ["Plane-wave PAW calculations in VASP 6.6.1 (our patched build) of ordered supercells with the undoped lattice, on r²SCAN's structures (with rVV10 in a layered host), with no spin–orbit coupling. Our own script unfolds their bands onto the host's. The masses missed our check against measured plasma energies: for 10 pairs of host and dopant, HSE06's median error was 32%, and the meta-GGAs' 19 to 34%. In HSE06, Mo in In₂O₃ got no mass, and counts as a miss. P in Ge was within 1%, Sn in In₂O₃ about 10% too light, C in GaAs 45% too heavy, and Nb in SrTiO₃ 65% too light. Two labs' masses for Al in ZnO themselves differ by a factor of 1.8. Between two shapes of cell, for 120 donors and acceptors in r²SCAN, the dopant's effect on the Fermi level differed by a median of 0.006 eV (2% of its depth), and for one in ten by over 0.04 eV (9%). Its effect on the mass differed by under 4% of the mass for nine in ten."], "members": [{"member": "Be", "HSE06": 0.494, "r²SCAN": 0.514, "TASK": 0.507, "LAK": 0.529}, {"member": "Mg", "HSE06": 0.529, "r²SCAN": 0.556, "TASK": 0.553, "LAK": 0.574}, {"member": "Zn", "HSE06": 0.491, "r²SCAN": 0.513, "TASK": 0.507, "LAK": 0.529}, {"member": "Cd", "note": "In LAK it mixes so much with the band that its mass is rough.", "HSE06": 0.514, "r²SCAN": 0.54, "TASK": 0.535, "LAK": 0.56}], "agreement": {"margin": 0.04, "all methods": {"on_each_member's_sign": {"agree": 4, "disagree": 0}, "on_each_pair's_order": {"agree": 0, "disagree": 0, "too_close_to_tell": 6}}, "r²SCAN against HSE06": {"on_each_member's_sign": {"agree": 4, "disagree": 0}, "on_each_pair's_order": {"agree": 0, "disagree": 0, "too_close_to_tell": 6}, "mean_difference": 0.0238, "mean_absolute_difference_as_percent_of_the_mean_size": 4.7, "mean_absolute_difference_in_changes_between_members_as_percent_of_their_mean_size": null}, "TASK against HSE06": {"on_each_member's_sign": {"agree": 4, "disagree": 0}, "on_each_pair's_order": {"agree": 0, "disagree": 0, "too_close_to_tell": 6}, "mean_difference": 0.0185, "mean_absolute_difference_as_percent_of_the_mean_size": 3.6, "mean_absolute_difference_in_changes_between_members_as_percent_of_their_mean_size": null}, "LAK against HSE06": {"on_each_member's_sign": {"agree": 4, "disagree": 0}, "on_each_pair's_order": {"agree": 0, "disagree": 0, "too_close_to_tell": 6}, "mean_difference": 0.041, "mean_absolute_difference_as_percent_of_the_mean_size": 8.1, "mean_absolute_difference_in_changes_between_members_as_percent_of_their_mean_size": null}}}, {"quantity": "the holes' optical mass over that of the undoped host's rigid bands with as many, less one, in %", "methods_and_checks": ["Plane-wave PAW calculations in VASP 6.6.1 (our patched build) of ordered supercells with the undoped lattice, on r²SCAN's structures (with rVV10 in a layered host), with no spin–orbit coupling. Our own script unfolds their bands onto the host's. Between two shapes of cell, for 120 donors and acceptors in r²SCAN, the dopant's effect on the Fermi level differed by a median of 0.006 eV (2% of its depth), and for one in ten by over 0.04 eV (9%). Its effect on the mass differed by under 4% of the mass for nine in ten."], "members": [{"member": "Be", "HSE06": 1.0, "r²SCAN": 2.0, "TASK": 2.0, "LAK": 1.0}, {"member": "Mg", "HSE06": 8.0, "r²SCAN": 10.0, "TASK": 11.0, "LAK": 10.0}, {"member": "Zn", "HSE06": 0.0, "r²SCAN": 1.0, "TASK": 2.0, "LAK": 1.0}, {"member": "Cd", "note": "In LAK it mixes so much with the band that its mass is rough.", "HSE06": 5.0, "r²SCAN": 7.0, "TASK": 7.0, "LAK": 7.0}], "agreement": {"margin": 8.0, "all methods": {"on_each_member's_sign": {"agree": 0, "disagree": 0, "too_close_to_tell": 4}, "on_each_pair's_order": {"agree": 0, "disagree": 0, "too_close_to_tell": 6}}, "r²SCAN against HSE06": {"on_each_member's_sign": {"agree": 0, "disagree": 0, "too_close_to_tell": 4}, "on_each_pair's_order": {"agree": 0, "disagree": 0, "too_close_to_tell": 6}, "mean_difference": 1.5, "mean_absolute_difference_as_percent_of_the_mean_size": null, "mean_absolute_difference_in_changes_between_members_as_percent_of_their_mean_size": null}, "TASK against HSE06": {"on_each_member's_sign": {"agree": 0, "disagree": 0, "too_close_to_tell": 4}, "on_each_pair's_order": {"agree": 0, "disagree": 0, "too_close_to_tell": 6}, "mean_difference": 2.0, "mean_absolute_difference_as_percent_of_the_mean_size": null, "mean_absolute_difference_in_changes_between_members_as_percent_of_their_mean_size": null}, "LAK against HSE06": {"on_each_member's_sign": {"agree": 0, "disagree": 0, "too_close_to_tell": 4}, "on_each_pair's_order": {"agree": 0, "disagree": 0, "too_close_to_tell": 6}, "mean_difference": 1.25, "mean_absolute_difference_as_percent_of_the_mean_size": null, "mean_absolute_difference_in_changes_between_members_as_percent_of_their_mean_size": null}}}, {"quantity": "the lattice's mean linear strain over the dopants' density, in Å³", "methods_and_checks": [{"for": ["Be", "Mg", "Zn", "Cd"], "about": "r²SCAN in VASP 6.6.1 (our patched build): the stress of an ordered supercell, relaxed at the undoped lattice, over the host's stiffness. Against measured lattices, for 17 dopants in Si, Ge, diamond, GaAs, GaSb and two oxides, the median error in the strain over the dopants' density was 0.25 Å³, or 9%, with every sign right, which passed our check. In those oxides, Nb's in SrTiO₃ was 1% too large, and Sn's in In₂O₃ 37% too small. It has no layered host."}, {"for": ["C", "Si"], "about": "r²SCAN in VASP 6.6.1 (our patched build): the stress of an ordered supercell, relaxed at the undoped lattice, over the host's stiffness. Against measured lattices, for 17 dopants in Si, Ge, diamond, GaAs, GaSb and two oxides, the median error in the strain over the dopants' density was 0.25 Å³, or 9%, with every sign right, which passed our check. In those oxides, Nb's in SrTiO₃ was 1% too large, and Sn's in In₂O₃ 37% too small. It has no layered host. "}], "members": [{"member": "Be", "r²SCAN": -3.84}, {"member": "C", "note": "In TASK and LAK it has a moment. In HSE06, r²SCAN, TASK and LAK its carriers are neither clearly free nor clearly bound. In HSE06, r²SCAN, TASK and LAK a band edge isn't well defined.", "r²SCAN": -6.43}, {"member": "Mg", "r²SCAN": 2.31}, {"member": "Si", "r²SCAN": -0.28}, {"member": "Zn", "r²SCAN": -0.32}, {"member": "Cd", "note": "In LAK it mixes so much with the band that its mass is rough.", "r²SCAN": 3.01}]}, {"quantity": "the scattering potential for holes, in eV Å³", "methods_and_checks": ["Plane-wave PAW calculations in VASP 6.6.1 (our patched build) of ordered supercells with the undoped lattice, on r²SCAN's structures (with rVV10 in a layered host), with no spin–orbit coupling. Our own script unfolds their bands onto the host's. The array folds host states near the valence edge onto each other, and the dopant's self-consistent potential mixes them. The scattering potential is the root-mean-square matrix element between those that first become nearly level, about 0.23 eV from the edge and 0.78 Å⁻¹ apart, times the cell's volume. Where a second band is nearly level at the same wavevector, the mean includes the element with it too, which may be zero by symmetry. In the Born approximation the rate of scattering between them goes as its square. It isn't a mobility, and says nothing of scattering between other states. It's left out where the dopant mixes them strongly with further levels. It hasn't been checked against measurements."], "members": [{"member": "Be", "HSE06": 17.0, "r²SCAN": 19.0, "TASK": 23.0, "LAK": 19.0}, {"member": "Mg", "HSE06": 51.0, "r²SCAN": 52.0, "TASK": 53.0, "LAK": 53.0}, {"member": "Zn", "HSE06": 61.0, "r²SCAN": 63.0, "TASK": 69.0, "LAK": 68.0}, {"member": "Cd", "note": "In LAK it mixes so much with the band that its mass is rough.", "HSE06": 94.0, "r²SCAN": 93.0, "TASK": 100.0, "LAK": 100.0}], "agreement": {"margin": 10.0, "all methods": {"on_each_member's_sign": {"agree": 4, "disagree": 0}, "on_each_pair's_order": {"agree": 5, "disagree": 0, "too_close_to_tell": 1}}, "r²SCAN against HSE06": {"on_each_member's_sign": {"agree": 4, "disagree": 0}, "on_each_pair's_order": {"agree": 5, "disagree": 0, "too_close_to_tell": 1}, "mean_difference": 1.0, "mean_absolute_difference_as_percent_of_the_mean_size": 2.7, "mean_absolute_difference_in_changes_between_members_as_percent_of_their_mean_size": 4.1}, "TASK against HSE06": {"on_each_member's_sign": {"agree": 4, "disagree": 0}, "on_each_pair's_order": {"agree": 5, "disagree": 0, "too_close_to_tell": 1}, "mean_difference": 5.5, "mean_absolute_difference_as_percent_of_the_mean_size": 9.9, "mean_absolute_difference_in_changes_between_members_as_percent_of_their_mean_size": 7.5}, "LAK against HSE06": {"on_each_member's_sign": {"agree": 4, "disagree": 0}, "on_each_pair's_order": {"agree": 5, "disagree": 0, "too_close_to_tell": 1}, "mean_difference": 4.25, "mean_absolute_difference_as_percent_of_the_mean_size": 7.6, "mean_absolute_difference_in_changes_between_members_as_percent_of_their_mean_size": 7.9}}}]}